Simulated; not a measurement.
{"material": "amorphous Nb₃₃Al₂₉Ti₂₀Ge₁₈ oxide", "nominal_atomic_percent": {"Al": 9.6, "Ge": 5.96, "Nb": 10.93, "O": 66.89, "Ti": 6.62}, "how_its_cells_were_made": "The learned potential PET-MAD-S 1.6 cooled 6 melts of about 100 atoms (starting temperature 3700 to 4100 K) at 81 to 90 K/ps, with its pressure corrected to DFT's, to 45% of their starting temperature, and then to 300 K in a few ps. VASP, in r²SCAN+rVV10 without spin, then relaxed each glass's atoms and volume at 0 K. Springs kept the hot anions from pairing. So fast a quench leaves more disorder than a real glass has, and the composition may really crystallise or unmix.", "cell": "Number 3 of 6. One cell's values scatter about the glass's.", "atoms_in_the_cell": {"Al": 9, "Ge": 6, "Nb": 11, "O": 67, "Ti": 7}, "structure": {"method": "A learned potential's quench, last relaxed in r²SCAN+rVV10 by our DFT code.", "cubic_cell_side_angstrom": 10.717, "positions_angstrom": {"Al": [[9.81, 2.1, 3.81], [3.12, 9.28, 3.11], [9.47, 4.39, 6.22], [8.79, 6.54, 0.64], [0.8, 2.07, 9.79], [9.09, 6.85, 8.61], [3.21, 6.82, 1.05], [6.98, 8.66, 7.13], [10.68, 4.74, 9.06]], "Ge": [[9.19, 1.0, 0.89], [5.91, 6.86, 2.63], [5.59, 0.27, 8.44], [1.6, 4.15, 1.36], [6.23, 0.67, 0.8], [4.12, 8.87, 6.31]], "Nb": [[8.08, 2.8, 8.69], [3.08, 6.17, 8.48], [2.5, 1.78, 3.78], [1.1, 9.1, 7.66], [3.05, 10.26, 0.06], [9.2, 7.75, 5.3], [8.08, 4.81, 3.5], [10.66, 9.21, 0.07], [3.85, 5.11, 5.0], [4.8, 3.75, 1.82], [5.98, 7.96, 10.22]], "O": [[10.47, 0.74, 10.4], [2.19, 0.06, 3.39], [4.89, 7.29, 1.11], [6.37, 1.41, 5.68], [5.61, 8.03, 6.31], [3.92, 10.05, 1.7], [0.31, 3.6, 6.5], [7.11, 0.33, 2.49], [1.34, 5.66, 8.29], [8.25, 7.46, 7.1], [8.45, 1.19, 4.45], [7.07, 6.33, 3.93], [9.96, 3.03, 9.23], [1.77, 2.25, 8.3], [10.13, 7.72, 0.96], [2.57, 6.9, 10.19], [7.75, 7.25, 9.79], [9.4, 3.7, 4.4], [3.36, 8.87, 4.79], [10.22, 8.39, 8.96], [2.52, 7.65, 2.49], [5.91, 8.61, 3.17], [1.46, 10.6, 6.83], [7.96, 9.81, 6.24], [5.47, 1.9, 1.88], [4.56, 6.21, 3.72], [9.15, 9.99, 1.2], [7.07, 4.0, 9.37], [1.52, 9.74, 9.44], [2.83, 8.21, 7.46], [1.48, 9.54, 1.09], [8.72, 5.21, 1.87], [4.32, 3.29, 0.1], [10.63, 8.38, 6.33], [2.73, 2.16, 5.73], [5.06, 0.78, 10.11], [6.42, 9.35, 8.66], [7.2, 1.06, 8.13], [4.17, 9.14, 9.88], [4.5, 1.23, 4.23], [4.54, 10.49, 7.02], [9.75, 5.83, 10.07], [3.73, 6.05, 6.56], [3.13, 5.08, 1.47], [3.81, 3.52, 3.43], [1.19, 3.78, 10.42], [6.51, 9.65, 0.61], [0.58, 5.32, 2.11], [1.79, 2.62, 2.17], [9.69, 2.11, 2.08], [0.65, 1.79, 4.54], [2.01, 5.29, 4.55], [10.7, 7.36, 4.04], [8.56, 8.77, 3.87], [4.69, 1.95, 8.0], [7.37, 7.44, 1.47], [5.06, 6.84, 9.14], [9.91, 1.13, 6.91], [4.91, 3.71, 5.81], [6.81, 3.32, 3.55], [7.7, 1.52, 0.07], [6.03, 5.12, 1.79], [8.22, 3.18, 6.84], [9.01, 5.82, 5.18], [2.48, 1.39, 10.43], [3.59, 4.38, 8.68], [9.56, 5.34, 7.73]], "Ti": [[4.6, 1.96, 6.06], [8.23, 0.89, 6.28], [1.28, 6.46, 3.35], [3.52, 2.67, 9.25], [7.45, 9.15, 2.43], [6.45, 1.55, 3.81], [0.88, 1.97, 6.58]]}}, "density": {"method": "The volume that VASP's r²SCAN+rVV10 gave after the learned potential's quench.", "known_error": "It was 4% from the measured density (root mean square) in 45 oxide glasses and dense films.", "g_per_cm3": 4.19}, "thermal_conductivity": {"method": "Calculated by the harmonic theory of Allen and Feldman, in r²SCAN+rVV10 without spin, by our plane-wave PAW DFT code. That relaxed the cell's atoms again at its volume, to 0.003 eV/Å, and found its force constants by perturbation theory, at 500 eV and Γ. They were interpolated to 4×4×4 wavevectors, with the long-ranged forces of the Born charges. A mode's diffusivity sums its couplings to the others by the heat flux, and we gave that sum's delta function a Gaussian's standard deviation of 1.2 meV, which is four spacings of the lower half of the modes. The modes have Bose–Einstein statistics, and the structure is frozen at every temperature. Anharmonicity, the long free paths of sound waves, any electrons' heat and a film's interfaces are left out.", "known_error": "It usually reads low, and it failed its check on films. For about 55 bulk oxide glasses at room temperature, it gave a median 0.8 of the measured value, and 0.65 to 1.1 for eight in ten. About a quarter of those were measured as diffusivities, which we multiplied by our own heat capacities. For 19 oxide and nitride films the median was 0.8 too, but that range was 0.5 to 1.6, and it predicted the changes between one laboratory's films no better than assuming none. In–Zn and In–Ga–Zn oxides read 0.45 to 0.75, and no oxide of Hf or Zr could be checked. Other temperatures are nearly unchecked, and the cold values can be much lower still, as Si₃N₄'s was at 100 K.", "at_300_k_w_per_m_k": 0.983, "along_x_y_and_z_at_300_k_w_per_m_k": [0.97, 0.976, 1.0], "by_temperature_w_per_m_k": {"100 K": 0.464, "150 K": 0.663, "200 K": 0.805, "250 K": 0.908, "300 K": 0.983, "400 K": 1.08, "500 K": 1.14, "600 K": 1.17}}, "dielectric_response": {"method": "Perturbation theory in r²SCAN+rVV10 by our DFT code, on a shifted 2×2×2 mesh, with the ions' part from the harmonic modes at Γ. One soft mode can dominate that part in a cell.", "known_error": "These weren't themselves checked against measurements. In 356 oxide cells both constants were a median 2% above those of a method in VASP, whose static constant erred by about 25% against measured oxides. That one was 1.6 to 1.8 times too high for five of nine films with much La or Zr, and only 0.4 to 0.6 of the four highest measured constants, those of Nb₂O₅, SrTa₂O₆, LaLuO₃ and a bismuth borate.", "electronic_dielectric_constant": 4.13, "static_dielectric_constant": 15.0, "mean_born_charges_e": {"Al": 3.22, "Ge": 3.85, "Nb": 5.57, "O": -2.22, "Ti": 5.02}}, "run_times": ["r²SCAN+rVV10 relaxation, perturbation theory with a field and Allen–Feldman sums in our DFT code (100 atoms): 528 s on 16 vCPUs (AMD EPYC)."]}